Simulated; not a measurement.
{"formula": "BaRhPdSi2", "space_group": "I-4m2", "property": "electric field gradients and quadrupole couplings", "method": {"name": "r²SCAN", "program": "our DFT code", "known_error": "In our tests on 74 crystals, 83 quadrupole couplings of various elements lay typically 10% from the measured ones, and within 25% four times in five, though small ones can be far off."}, "notes": ["The gradients are for atoms at rest. Vzz is the tensor's principal value of largest size. A coupling is the size of eQVzz/h, for the isotope's tabulated quadrupole moment Q (Stone, IAEA, INDC(NDS)-0833, 2021).", "The gradient at Pd is what is left of large parts that cancel. In our repeats of gradients over 0.3 × 10²¹ V/m² that passed our other checks, our DFT code's and VASP's sizes differed by over a quarter at 3 of 36 sites of Pd and 12 of 55 of Pt."], "caution": "Some of these results are doubtful; see the notes after them.", "structure": {"cell": {"a": 4.12, "c": 12.5}, "sites": [["Ba", "2a", 0, 0, 0], ["Rh", "2c", 0, 0.5, 0.25], ["Pd", "2d", 0, 0.5, 0.75], ["Si", "4e", 0, 0, 0.3463]], "relaxed_in": "r²SCAN", "starting_structure": "a calculated one from the Alexandria database"}, "values": {"sites": {"Ba": {"Vzz_1e21_V_per_m2": -9.68, "asymmetry": 0.0, "Vzz_axis": "along c", "isotope": "137Ba", "quadrupole_coupling_size_MHz": 55.3, "highest_NQR_line_MHz": 27.6}, "Rh": {"Vzz_1e21_V_per_m2": -1.91, "asymmetry": 0.0}, "Pd": {"Vzz_1e21_V_per_m2": 4.65, "asymmetry": 0.0, "isotope": "105Pd", "quadrupole_coupling_size_MHz": 74.2, "highest_NQR_line_MHz": 22.3}, "Si": {"Vzz_1e21_V_per_m2": -1.48, "asymmetry": 0.27}}}, "ground_state": {"method": "r²SCAN", "program": "our DFT code", "energy_above_hull_meV_per_atom": 95, "magnetic_order": "none"}, "notes_on_the_results": {"notes": ["At Rh, Pd and Si, a coarser mesh of k-points may change the gradient by up to a quarter, or by 0.04 × 10²¹ V/m² where it is small."]}, "run_times": {"this_property": ["Our DFT code, r²SCAN single point with electric field gradients, 2 runs (5 atoms): 37 s (1,728 k-points) and 69 s (4,000 k-points) on 4 vCPUs (Intel Xeon)."]}}